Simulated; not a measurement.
{"formula": "La4Ge5Si2", "space_group": "P2/m", "property": "Bader charges", "method": {"name": "r²SCAN, with Bader's analysis of the density", "program": "our DFT code", "known_error": "In our tests on over 100 crystals, our DFT code's and VASP's mean charges of an element differed by 0.01 e in the median, and by about 0.3 e at most, in perchlorates, where our DFT code's match a calculation with all the electrons."}, "notes": ["Sites are numbered by element in the order of the structure's list, and are given only where an element's atoms differ by 0.05 e or more.", "A Bader charge is not an oxidation state: in a salt it's usually smaller, and in an alloy it also counts how the atoms share the space.", "Our own script averages the atoms' charges, and gives any maximum of the density on a bond between two like atoms of a non-metal or metalloid to those atoms.", "Electrons between the atoms, as in an electride, count as an atom's unless the density has a maximum there."], "structure": {"cell": {"a": 7.125, "b": 4.519, "c": 8.154, "beta": 90.17}, "sites": [["La", "2m", 0.2488, 0, 0.6217], ["La", "2m", 0.2674, 0, 0.1309], ["Ge", "1b", 0, 0.5, 0], ["Ge", "2n", 0.0668, 0.5, 0.3498], ["Ge", "2n", 0.3862, 0.5, 0.8754], ["Si", "2n", 0.4121, 0.5, 0.3767]], "relaxed_in": "r²SCAN", "starting_structure": "a calculated one from the Alexandria database"}, "values": {"mean_charges_e": {"La": 1.41, "Ge": -0.83, "Si": -0.74}, "charges_of_unlike_sites_e": {"Ge1": -0.7, "Ge2": -0.85, "Ge3": -0.88}, "mean_basin_volumes_Å3": {"La": 23.3, "Ge": 25.1, "Si": 21.9}}, "ground_state": {"method": "r²SCAN", "program": "our DFT code", "energy_above_hull_meV_per_atom": 24, "magnetic_order": "none"}, "run_times": {"this_property": ["Our DFT code, r²SCAN single point with Bader charges (11 atoms, 320 k-points): 17 s on 16 vCPUs (AMD EPYC)."]}}